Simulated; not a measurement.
{"formula": "KCuRhBr6", "space_group": "C2", "property": "orbital make-up of the electronic states", "method": {"name": "r²SCAN+U+rVV10 (U = 3 eV on Cu), with Löwdin's projections of the states", "program": "our DFT code", "known_error": "In our tests on eleven compounds of Cr to Ni, VASP's U, which acts on other orbitals than our DFT code's, gave the d states 1 to 9 points more of the valence edge, in one made the lowest empty state another band's, and moved the d states' centre up by up to 0.4 eV and the anion's p down by up to 0.6 in the five where those were compared, while another choice of orbitals often changes a share by 10 to 60% of itself."}, "notes": ["Our DFT code projects the states on free atoms' orbitals, made orthogonal by Löwdin's method, and our own script averages over energy, so counts and shares are approximate.", "A shell's centre is the mean energy of the middle 80% of its filled states, over all its element's atoms, and its marks are the means around their 10% and 90% points. Its count includes its share of the bonds, so a formally empty shell has one too.", "Energies are from the valence-band top, and states are counted down to −12 eV, or −17 for K 3p and Br 4p. A shell may have gaps between its marks, so its centre is a mean and needn't be a level. Weight in a distant band can pull a mark far out, and the centre too.", "The U lowers the filled states of the shell that it acts on and raises the empty ones, so these figures depend on its size.", "The shares of the highest filled and the lowest empty state are means over any states that are degenerate with them. Those within 0.3 eV can differ, since a flatter band nearby can outweigh that state.", "The rest of the states lies in shells that aren't named, such as most elements' outer s, or in no orbital, as between the atoms. Most metals' empty p shells aren't projected on, so their neighbours' counts and shares take in part of that weight.", "These states are calculated without spin–orbit coupling, which would split Br 4p.", "The remaining notes are on the crystal's structure and ground state.", "In our tests on five chlorides and bromides, the gap in r²SCAN with a U was up to 1.5 eV too narrow.", "r²SCAN+U+rVV10 can choose the wrong magnetic order, or give one to a crystal that really has none.", "Where Cu is beyond divalent, the gap and the moments can be false: r²SCAN with a U gave both to LaCuO₃, whose films are paramagnetic metals (Wang et al., arXiv:2504.07369, 2025).", "With a U, an order of the d orbitals can distort a crystal far more than it really does."], "caution": "The crystal's structure or ground state is in some doubt; see the notes after the results.", "values": {"filled_shells": {"K 3p": {"electrons_per_atom": 6.0, "centre_eV": -12.71, "lower_mark_eV": -12.7, "upper_mark_eV": -12.7}, "Cu 3d": {"electrons_per_atom": 9.5, "centre_eV": -3.59, "lower_mark_eV": -4.9, "upper_mark_eV": -2.0}, "Rh 4d": {"electrons_per_atom": 7.8, "centre_eV": -2.05, "lower_mark_eV": -4.2, "upper_mark_eV": -0.2}, "Br 4p": {"electrons_per_atom": 5.4, "centre_eV": -2.28, "lower_mark_eV": -4.4, "upper_mark_eV": -0.5}}, "shares_within_0.3_eV_of_the_valence_band_top_percent": {"Br 4p": 55, "Rh 4d": 40, "Cu 3d": 3, "the rest": 1}, "shares_within_0.3_eV_of_the_conduction_band_bottom_percent": {"Br 4p": 49, "Cu 3d": 45, "Rh 4d": 4, "the rest": 3}, "shares_of_the_highest_filled_state_percent": {"Br 4p": 56, "Rh 4d": 38, "Cu 3d": 5, "the rest": 1}, "shares_of_the_lowest_empty_state_percent": {"Br 4p": 46, "Cu 3d": 46, "Rh 4d": 4, "the rest": 4}, "other_spins_edge_below_the_valence_band_top_eV": 0.05, "other_spins_edge_above_the_conduction_band_bottom_eV": 1.24, "top_and_bottom_have_opposite_spins": false}, "structure": {"cell": {"a": 6.705, "b": 11.036, "c": 7.154, "beta": 92.29}, "sites": [["K", "2a", 0, 0, 0], ["Cu", "2b", 0, 0.6803, 0.5], ["Rh", "2b", 0, 0.3466, 0.5], ["Br", "4c", 0.1306, 0.5153, 0.7032], ["Br", "4c", 0.1641, 0.1988, 0.7162], ["Br", "4c", 0.1922, 0.8355, 0.6812]], "relaxed_in": "r²SCAN+U+rVV10 (U = 3 eV on Cu)", "starting_structure": "a calculated one from the Alexandria database"}, "ground_state": {"method": "r²SCAN+U+rVV10", "program": "our DFT code", "energy_above_hull_meV_per_atom": 59, "magnetic_order": "ferromagnetic", "kind_of_order_is_decided_in_this_method": false}, "notes_on_the_results": {"notes": ["The highest energy at which K 3p holds most of the states is −12.65 eV, and the next band begins 7.25 eV above that.", "The remaining notes are on the crystal's structure and ground state.", "The crystal's relaxation began in space group P312 with 9 atoms in the primitive cell, and didn't keep that symmetry.", "The magnetic order is undecided, since the lowest states are too close to rank with confidence.", "The gap depends on the order: in r²SCAN+U+rVV10 and on the same k-points, another state, with opposed spins and no net moment, has a gap that is 0.08 eV wider.", "The electrons with a U may settle in several states, and this is the lowest that a search found in this cell."]}, "run_times": {"this_property": ["Our DFT code, r²SCAN+U+rVV10 single point with density of states (9 atoms, 100 k-points, 800-point k-mesh for the density of states, spin-polarised): 2.5 min on 16 vCPUs (Intel Xeon)."]}}